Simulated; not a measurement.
{"formula": "AgAlSnTe4", "space_group": "I-4", "property": "lattice thermal conductivity", "of": {"temperature_K": 600}, "method": {"name": "the phonons' Boltzmann equation with three-phonon, four-phonon and isotope scattering, and wave-like tunnelling between branches, on forces from r²SCAN+rVV10", "program": "The DFT code, phono3py 4.13 and FourPhonon 1.3, with our own scripts for the force constants", "known_error": "In our test of r²SCAN near 300 K on 7 crystals with such strongly damped phonons, it was typically a factor of 1.4 from the measured value, and mostly too low."}, "notes": ["The crystal is taken as perfectly ordered, and any mixing of its elements on one kind of site, as in a solid solution, would usually lower the conductivity, and greatly if their masses differ widely.", "The conductivity is a mean over directions, for the perfect lattice as it is at 0 K, whether or not that survives to this temperature.", "The force constants were fitted to the forces in 206 randomly displaced supercells, with Born charges found by perturbation theory with r²SCAN.", "The strongest bonds set the cubic forces' share, which says little of a loosely held atom.", "The carriers' medians are weighted by the heat that each mode carries, and that of the free path needn't be the product of the other two. These medians follow whichever modes still carry the heat, so more scattering can raise them.", "Branches are counted from the lowest at each wavevector.", "The phonons' mesh has 1,694 wavevectors, and a listed mode's share of the heat is that of all its equivalent wavevectors together. The modes nearest Γ also stand for the longer waves that the mesh misses, so their shares, and those of the lowest frequencies, depend on the mesh. The four-phonon rates are sampled at random, so the lifetime and share of a mode that is scattered mostly that way can be far off.", "Tunnelling between branches is in the conductivity, and is left out of the shares of the heat and of the medians.", "Wavevectors q are in the reciprocal axes of the conventional cell.", "The values leave out spin–orbit coupling.", "The remaining notes are on the crystal's structure and ground state.", "r²SCAN+rVV10 puts Cu's and Ag's filled d levels too high, so such a compound's gap is typically 0.6 to 1.1 eV too narrow, and can close.", "With spin–orbit coupling a gap in r²SCAN+rVV10 is usually too narrow, so it needn't be nearer the real one than the gap without."], "caution": "Some of these results are doubtful; see the notes after them.", "structure": {"cell": {"a": 6.252, "c": 11.812}, "sites": [["Ag", "2a", 0, 0, 0], ["Al", "2c", 0, 0.5, 0.25], ["Sn", "2b", 0, 0, 0.5], ["Te", "8g", 0.2382, 0.2608, 0.6424]], "relaxed_in": "r²SCAN+rVV10", "starting_structure": "a calculated one, made by putting other elements into a structure from the Materials Project or the Crystallography Open Database and relaxing it with the learned potential PET-OMat"}, "values": {"conductivity_W_per_m_K": 1.0, "conductivity_by_axis_W_per_m_K": {"a": 0.97, "b": 0.97, "c": 1.1}, "isotopically_pure_conductivity_W_per_m_K": 1.0, "conductivity_in_100_nm_grains_W_per_m_K": 0.74, "conductivity_by_axis_within_one_100_nm_grain_W_per_m_K": {"a": 0.71, "b": 0.71, "c": 0.8}, "frequency_below_which_heat_is_carried_in_100_nm_grains_cm-1": {"50%": 28, "90%": 52}, "percent_of_heat_by_the_lowest_three_branches_in_100_nm_grains": 83, "lattice_thermal_diffusivity_mm2_per_s": 0.8, "isochoric_heat_capacity_MJ_per_m3_K": 1.24, "heat_carriers": {"median_free_path_nm": 27, "median_speed_km_per_s": 1.5, "median_lifetime_ps": 17, "percent_of_heat_capacity_that_carries_half_the_heat": 0.89}, "frequency_below_which_heat_is_carried_cm-1": {"50%": 25, "90%": 46}, "percent_of_heat_by_frequency_cm-1": {"0 to 10": 11, "10 to 20": 28, "20 to 30": 27, "30 to 40": 21, "40 to 50": 5, "50 to 60": 4, "over 60": 4}, "percent_of_heat_by_branch": {"1": 35, "2": 31, "3": 22, "4": 2, "5": 2, "6": 3, "7 to 21": 5}, "modes_that_carry_the_most_heat": [{"branch": 3, "at": "q = (1/11, 0, 1/7)", "equivalent_wavevectors": 8, "frequency_cm-1": 20, "speed_km_per_s": 3.0, "lifetime_ps": 22, "percent_of_heat": 2.9}, {"branch": 3, "at": "q = (1/11, 0, 0)", "equivalent_wavevectors": 4, "frequency_cm-1": 14, "speed_km_per_s": 2.7, "lifetime_ps": 42, "percent_of_heat": 2.9}, {"branch": 1, "at": "q = (1/11, 0, 1/7)", "equivalent_wavevectors": 8, "frequency_cm-1": 8, "speed_km_per_s": 1.3, "lifetime_ps": 110, "percent_of_heat": 2.8}, {"branch": 2, "at": "q = (1/11, 0, 0)", "equivalent_wavevectors": 4, "frequency_cm-1": 10, "speed_km_per_s": 1.9, "lifetime_ps": 70, "percent_of_heat": 2.4}, {"branch": 1, "at": "q = (1/11, 0, 0)", "equivalent_wavevectors": 4, "frequency_cm-1": 9, "speed_km_per_s": 1.8, "lifetime_ps": 76, "percent_of_heat": 2.2}, {"branch": 2, "at": "q = (1/11, 0, 1/7)", "equivalent_wavevectors": 8, "frequency_cm-1": 12, "speed_km_per_s": 1.9, "lifetime_ps": 39, "percent_of_heat": 2.1}, {"branch": 3, "at": "q = (1/11, 1/11, 1/7)", "equivalent_wavevectors": 8, "frequency_cm-1": 26, "speed_km_per_s": 3.0, "lifetime_ps": 17, "percent_of_heat": 2.0}, {"branch": 3, "at": "q = (0, 0, 1/7)", "equivalent_wavevectors": 2, "frequency_cm-1": 11, "speed_km_per_s": 2.8, "lifetime_ps": 60, "percent_of_heat": 1.7}], "heat_capacity_weighted_anharmonic_linewidth_percent_of_frequency": 4.5, "that_linewidth_without_four_phonon_scattering_percent": 2.2, "cubic_forces_at_classical_thermal_displacements_percent_of_harmonic": 29, "four_phonon_percent_of_heat_carrying_phonons_scattering": 27, "tunnelling_percent_of_conductivity": 8}, "ground_state": {"method": "r²SCAN+rVV10", "program": "dft", "energy_above_hull_meV_per_atom": 8, "magnetic_order": "none"}, "notes_on_the_results": {"notes": ["The conductivity would be 45% higher without four-phonon scattering, and 1% lower in the relaxation-time approximation.", "Our own correction for the longest sound waves, which phono3py's mesh samples poorly, gives 10% of the conductivity.", "The grains' walls are taken to scatter every phonon. The conductivity in grains includes 0.08 W/(m K) of tunnelling, which was calculated again with the walls' scattering added to the modes' widths. The values by axis within one grain include tunnelling.", "Tunnelling isn't calculated again for the mean values without four-phonon scattering and with one isotope of each element, but is held at 0.08 W/(m K).", "By the fitted force constants, the lowest optical mode at Γ is 43 cm⁻¹, moving the atoms mostly perpendicular to c, with 62% of its kinetic energy on Te and 33% on Ag; and the lowest mode of the waves that double the cell, at q = (1/2, 1/2, 0), is 31 cm⁻¹, moving the atoms mostly perpendicular to c, with 46% of its kinetic energy on Te, 38% on Ag and 16% on Sn. Under 40 cm⁻¹ the fit can be off by tens of cm⁻¹, and can hide a weak instability. A mode can be low because its atoms are heavy, so these shares needn't show which atom is held most loosely.", "At 600 K its phonons are strongly damped. Heat then also shifts their frequencies, which is left out, and can change the value by a third or more.", "A separate calculation of its harmonic spectrum, by frozen waves, found no imaginary mode at its own wavevectors."]}, "run_times": {"this_property": ["Drawing of randomly displaced supercells: 1 s on 4 vCPUs (AMD EPYC).", "r²SCAN+rVV10 single point, 156 runs: from 8 s (35 atoms, 6 k-points) to 20 s (35 atoms, 12 k-points) on 16 vCPUs, summing to 32 min.", "r²SCAN+rVV10 single point, 54 runs (21 atoms): from 20 s (9 k-points) to 31 s (12 k-points) on 4 vCPUs (AMD EPYC), summing to 23 min.", "r²SCAN DFPT permittivity and Born charges with their ground state (7 atoms, 5×5×5 k-mesh, 7×7×7 k-mesh for the density and further k-points of its own for the field's response): 50 s on 16 vCPUs (AMD EPYC).", "phono3py and FourPhonon, phonon Boltzmann transport with three-phonon scattering and randomly sampled four-phonon processes, after a fit of force constants to given forces (7 atoms, 1,694 three-phonon q-points): 5.1 min on 16 vCPUs (AMD EPYC).", "Together these used 12 vCPU-hours."]}}